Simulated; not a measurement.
{"material": "amorphous Ti₅₅N₂₅Si₂₀", "nominal_atomic_percent": {"N": 25, "Si": 20, "Ti": 55}, "how_its_cells_were_made": "The learned potential PET-MAD-S 1.6 cooled 6 melts of about 100 atoms (starting temperature 2700 to 3100 K) at 60 to 200 K/ps, with its pressure corrected to DFT's, to 45% of their starting temperature, and then to 300 K in a few ps. VASP, in r²SCAN at one k-point, without spin, then relaxed each glass's atoms and volume at 0 K. Springs keep nitrogen atoms from pairing while a cell is hot, so a real melt might lose that nitrogen as gas. So fast a quench leaves more disorder than a real glass has, and the composition may really crystallise or unmix. A quench can leave far fewer Si–N bonds than a sputtered film has.", "cell": "Number 5 of 6. One cell's values scatter about the glass's.", "atoms_in_the_cell": {"N": 24, "Si": 20, "Ti": 54}, "structure": {"method": "A learned potential's quench, relaxed in r²SCAN by VASP.", "cubic_cell_side_angstrom": 10.89, "positions_angstrom": {"N": [[7.78, 2.17, 4.99], [5.63, 0.91, 3.45], [4.36, 10.73, 10.68], [2.98, 7.46, 6.17], [10.72, 1.44, 5.31], [9.03, 9.64, 10.57], [9.79, 3.89, 0.0], [0.19, 8.42, 6.08], [10.63, 0.01, 7.44], [4.12, 5.59, 0.06], [2.5, 10.14, 7.25], [5.56, 8.43, 4.73], [8.73, 1.97, 7.85], [2.15, 3.36, 0.08], [3.76, 1.88, 5.06], [5.24, 10.79, 6.83], [7.96, 10.27, 7.64], [9.07, 7.53, 8.47], [1.65, 0.75, 10.85], [9.64, 1.34, 10.7], [3.87, 2.22, 1.49], [2.17, 7.3, 2.95], [6.33, 8.06, 2.2], [4.29, 9.85, 2.33]], "Si": [[6.02, 0.29, 10.11], [6.76, 2.48, 0.52], [2.25, 3.03, 7.57], [0.4, 4.82, 5.31], [0.24, 4.09, 2.95], [2.12, 8.62, 10.03], [8.73, 5.88, 5.34], [9.57, 6.71, 3.11], [0.4, 4.4, 8.33], [4.82, 5.51, 7.88], [6.39, 4.15, 2.26], [4.57, 2.8, 8.4], [9.13, 10.52, 2.87], [6.48, 3.88, 7.48], [1.29, 6.46, 9.31], [5.56, 7.95, 7.89], [4.87, 5.21, 3.78], [7.0, 6.77, 10.4], [0.93, 0.13, 3.0], [10.53, 6.85, 0.89]], "Ti": [[9.02, 4.01, 7.07], [1.65, 2.34, 4.81], [9.81, 2.32, 1.61], [3.4, 0.16, 3.83], [3.62, 4.18, 1.29], [9.6, 2.89, 4.58], [5.87, 4.52, 10.08], [4.17, 9.96, 8.77], [3.43, 1.78, 10.42], [7.52, 6.34, 7.75], [10.82, 2.03, 7.26], [7.57, 8.99, 9.25], [1.76, 8.32, 7.48], [9.51, 8.6, 4.69], [2.38, 5.62, 6.86], [6.34, 9.83, 3.33], [2.42, 5.26, 3.46], [2.73, 10.19, 0.95], [10.46, 6.59, 7.22], [9.63, 9.15, 7.29], [0.67, 4.63, 0.5], [8.01, 0.23, 0.62], [7.38, 1.86, 2.99], [7.0, 7.09, 3.83], [1.38, 7.4, 4.84], [4.09, 8.07, 3.18], [4.19, 7.16, 9.75], [0.52, 2.32, 10.12], [5.92, 1.27, 5.32], [9.36, 5.77, 9.77], [3.94, 9.28, 5.94], [9.36, 0.29, 8.99], [4.84, 6.77, 5.69], [1.84, 2.1, 1.75], [5.47, 9.04, 0.65], [10.78, 10.72, 0.56], [8.58, 2.86, 9.74], [4.46, 2.69, 3.36], [6.92, 4.08, 4.96], [6.68, 1.03, 7.9], [5.46, 6.38, 1.42], [4.27, 3.7, 5.93], [10.4, 8.43, 9.78], [3.48, 0.95, 6.79], [1.32, 10.8, 8.84], [8.37, 8.32, 1.33], [8.71, 4.89, 1.54], [0.86, 10.52, 5.79], [2.48, 6.79, 1.01], [0.55, 8.57, 2.49], [6.69, 9.42, 6.27], [2.97, 4.57, 9.56], [8.84, 0.69, 6.05], [5.1, 0.73, 1.55]]}}, "density": {"method": "The volume that VASP's r²SCAN gave after the learned potential's quench.", "known_error": "Against 31 measured amorphous metals it was 3% high on average, and its root-mean-square error in a change was 9%.", "g_per_cm3": 4.48}, "resistivity": {"method": "Calculated by the Kubo–Greenwood formula, in r²SCAN without spin, by our plane-wave PAW DFT code, at 500 eV on a shifted 3×3×3 mesh. The formula's delta function is broadened to a half-width of 0.1 eV at 1/e of its height. The conductivity is averaged over the axes. The structure is VASP's relaxed one, with no thermal motion, so the temperature enters only by the Fermi function. Spin–orbit coupling, localisation beyond the cell, and a real sample's impurities, voids and surfaces are left out.", "known_error": "It narrowly missed our bar on 93 measured amorphous metals with under 40% of Mn, Fe and Co. It was about 10% low on average, and the root-mean-square error of the logarithm was 26% (32% among films), against 53% for one constant. By a split made afterwards, the 71 that are based on transition metals give 21% against 28%, with 83% of clearly different pairs in the right order, where our bar is 85%. All ten that measure over 300 µΩ cm came out at 0.4 to 0.7 of that. Only one of the 93 held nitrogen, and none was a boride or phosphide of an early transition metal.", "cautions": ["Some of these results are doubtful; see the notes after them."], "at_300_k_microohm_cm": 244.0, "at_other_broadenings_microohm_cm": {"0.05 eV": 268.0, "0.2 eV": 220.0, "0.4 eV": 208.0}, "notes_on_the_results": {"cautions": ["In this cell, the program found no broadening at which the conductivity is level at 300 K.", "The ten checked alloys that were calculated at over 200 µΩ cm came out at 0.5 to 1.4 of their measured values, and mostly too low."]}}, "density_of_states": {"method": "Our sums over the same levels, in r²SCAN without spin, by our plane-wave PAW DFT code, each broadened by exp(−x²/s²) with s = 0.15 eV, and counting both spins.", "known_error": "It wasn't checked against measurements. A measured Sommerfeld coefficient is larger than the bare one, by the electrons' coupling to vibrations and spins.", "at_the_fermi_level_per_ev_and_atom": 0.51}, "run_times": ["r²SCAN ground state and Kubo–Greenwood sums in our DFT code (98 atoms): 131 s on 16 vCPUs (AMD EPYC)."]}